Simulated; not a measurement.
{"formula": "Pd6InGe", "space_group": "P4/mmm", "property": "orbital make-up of the electronic states", "method": {"name": "r²SCAN, with Löwdin's projections of the states", "program": "our DFT code", "known_error": "In our tests on 61 crystals, our DFT code and VASP agreed within 0.05 eV on a centre and 1 point on a share nine times in ten, but another choice of orbitals often changes a share by 10 to 60% of itself, and typically moves a centre by 0.1 eV, or by 0.3 for an early metal's d and 0.7 for a metal's p."}, "notes": ["Our DFT code projects the states on free atoms' orbitals, made orthogonal by Löwdin's method, and our own script averages over energy, so counts and shares are approximate.", "A shell's centre is the mean energy of the middle 80% of its filled states, over all its element's atoms, and its marks are the means around their 10% and 90% points. Its count includes its share of the bonds, so a formally empty shell has one too.", "Energies are from the Fermi level, and states are counted down to −12 eV, or −17 for In 5s, In 5p, Ge 4s and Ge 4p. A shell may have gaps between its marks, so its centre is a mean and needn't be a level. Weight in a distant band can pull a mark far out, and the centre too.", "Densities of states are of both spins, and are converged to about 5%, except beside narrow peaks and in dips. Those at the Fermi level are averaged over about 0.1 eV, so beside a steep edge they take in its tail.", "The rest of the states lies in shells that aren't named, such as most elements' outer s, or in no orbital, as between the atoms. Most metals' empty p shells aren't projected on, so their neighbours' counts and shares take in part of that weight.", "These states are calculated without spin–orbit coupling, which would split In 5p."], "values": {"filled_shells": {"Pd 4d": {"electrons_per_atom": 9.3, "centre_eV": -2.63, "lower_mark_eV": -4.6, "upper_mark_eV": -0.8}, "In 5s": {"electrons_per_atom": 1.1, "centre_eV": -5.95, "lower_mark_eV": -7.7, "upper_mark_eV": -0.6}, "In 5p": {"electrons_per_atom": 1.9, "centre_eV": -3.63, "lower_mark_eV": -5.8, "upper_mark_eV": -1.2}, "Ge 4s": {"electrons_per_atom": 1.5, "centre_eV": -8.36, "lower_mark_eV": -10.2, "upper_mark_eV": -0.8}, "Ge 4p": {"electrons_per_atom": 2.4, "centre_eV": -4.34, "lower_mark_eV": -5.7, "upper_mark_eV": -1.5}}, "states_at_the_fermi_level_per_eV_per_atom": 0.67, "mean_states_per_eV_per_atom_in_ranges_from_the_fermi_level": {"−1.5 to 0 eV": 1.25, "−0.3 to 0 eV": 0.9, "0 to 0.3 eV": 0.39, "0 to 1.5 eV": 0.3}, "shares_at_the_fermi_level_percent": {"Pd 4d": 78, "Ge 4p": 5, "In 5s": 4, "In 5p": 3, "Ge 4s": 1, "the rest": 9}, "states_at_the_fermi_level_per_eV_per_atom_of_its_element": {"Pd 4d": 0.69, "In 5s": 0.22, "In 5p": 0.17, "Ge 4s": 0.054, "Ge 4p": 0.27}}, "structure": {"cell": {"a": 3.962, "c": 7.842}, "sites": [["Pd", "1a", 0, 0, 0], ["Pd", "1b", 0, 0, 0.5], ["Pd", "4i", 0, 0.5, 0.2606], ["In", "1c", 0.5, 0.5, 0], ["Ge", "1d", 0.5, 0.5, 0.5]], "relaxed_in": "r²SCAN", "starting_structure": "a calculated one from the Alexandria database"}, "ground_state": {"method": "r²SCAN", "program": "our DFT code", "energy_above_hull_meV_per_atom": 62, "magnetic_order": "none"}, "notes_on_the_results": {"notes": ["Within 1.5 eV of the Fermi level the density of states, per eV and atom and averaged over about 0.1 eV, is highest (2.09) at the lower end of that range. Within 1.5 eV of the Fermi level it is lowest (0.098) at +0.55 eV."]}, "run_times": {"this_property": ["Our DFT code, r²SCAN single point with density of states (8 atoms, 405 k-points, 2,601-point k-mesh for the density of states): 14 s on 16 vCPUs (AMD EPYC)."]}}